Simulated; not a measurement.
{"series": "The resistivity of foreign atoms on the Al site of Al3Lu", "what_changes": "the foreign element", "about": "These values are gathered from the members' own records, and the series may have further members that aren't given here. A pair of members is compared in the methods that have both. The methods disagree on it if two put it in opposite orders, each by more than any stated margin, and it's otherwise too close to tell if one is within that margin. Signs are counted likewise. A percentage is null where the mean size is within the margin. Agreement between methods doesn't show that they're right.", "quantities": [{"quantity": "the added resistivity in the dilute limit, in µΩ·cm per at.%, as a mean over directions", "methods_and_checks": ["The cold residual resistivity of a lone relaxed defect, by plane-wave PAW DFT, with no spin–orbit coupling. This method passed its lab check on elemental metals. The main method differed from the measured residual resistivities of 67 solutes and vacancies, in 12 elemental metals, by 30% on average, where our limit for passing is 35%. The 6 vacancies were off by a factor of 1.6 on average (5 too high), and the 12 solutes in cobalt by a factor of 1.6 on average (11 too low). The worst was a magnetic solute, too low by a factor of 4.9 in r²SCAN, but within a quarter in three other functionals. The main method differed from 6 less certain values, among them Ru's only two, by a factor of 2.3 on average. We found no measurement for Rh, Ir or a compound."], "members": [{"member": "C bound to a vacancy on the Al site", "r²SCAN": 18.6, "PBEsol": 17.8, "RPBE": 17.8, "LAK": 18.9}, {"member": "N bound to a vacancy on the Al site", "r²SCAN": 19.8, "PBEsol": 18.8, "RPBE": 18.4, "LAK": 19.7}, {"member": "O in a hole 2.3 Å from a vacancy on the Al site", "r²SCAN": 18.6, "PBEsol": 18.3, "RPBE": 18.4, "LAK": 18.4}, {"member": "Cl", "r²SCAN": 24.0, "PBEsol": 22.3, "RPBE": 21.0, "LAK": 24.5}], "agreement": {"margin": 0.1, "all methods": {"on_each_member's_sign": {"agree": 4, "disagree": 0}, "on_each_pair's_order": {"agree": 4, "disagree": 1, "too_close_to_tell": 1}}, "PBEsol against r²SCAN": {"on_each_member's_sign": {"agree": 4, "disagree": 0}, "on_each_pair's_order": {"agree": 5, "disagree": 0, "too_close_to_tell": 1}, "mean_difference": -0.95, "mean_absolute_difference_as_percent_of_the_mean_size": 4.7, "mean_absolute_difference_in_changes_between_members_as_percent_of_their_mean_size": 25.3}, "RPBE against r²SCAN": {"on_each_member's_sign": {"agree": 4, "disagree": 0}, "on_each_pair's_order": {"agree": 4, "disagree": 0, "too_close_to_tell": 2}, "mean_difference": -1.35, "mean_absolute_difference_as_percent_of_the_mean_size": 6.7, "mean_absolute_difference_in_changes_between_members_as_percent_of_their_mean_size": 51.7}, "LAK against r²SCAN": {"on_each_member's_sign": {"agree": 4, "disagree": 0}, "on_each_pair's_order": {"agree": 5, "disagree": 0, "too_close_to_tell": 1}, "mean_difference": 0.125, "mean_absolute_difference_as_percent_of_the_mean_size": 1.4, "mean_absolute_difference_in_changes_between_members_as_percent_of_their_mean_size": 14.4}}}]}